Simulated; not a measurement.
{"formula": "Hf4GaC2Te", "space_group": "P-6m2", "property": "orbital make-up of the electronic states", "method": {"name": "r²SCAN, with Löwdin's projections of the states", "program": "our DFT code", "known_error": "In our tests on 61 crystals, our DFT code and VASP agreed within 0.05 eV on a centre and 1 point on a share nine times in ten, but another choice of orbitals often changes a share by 10 to 60% of itself, and typically moves a centre by 0.1 eV, or by 0.3 for an early metal's d and 0.7 for a metal's p."}, "notes": ["Our DFT code projects the states on free atoms' orbitals, made orthogonal by Löwdin's method, and our own script averages over energy, so counts and shares are approximate.", "A shell's centre is the mean energy of the middle 80% of its filled states, over all its element's atoms, and its marks are the means around their 10% and 90% points. Its count includes its share of the bonds, so a formally empty shell has one too.", "Energies are from the Fermi level, and states are counted down to −17 eV. A shell may have gaps between its marks, so its centre is a mean and needn't be a level. Weight in a distant band can pull a mark far out, and the centre too.", "Densities of states are of both spins, and are converged to about 5%, except beside narrow peaks and in dips. Those at the Fermi level are averaged over about 0.1 eV, so beside a steep edge they take in its tail.", "The rest of the states lies in shells that aren't named, such as most elements' outer s, or in no orbital, as between the atoms. Most metals' empty p shells aren't projected on, so their neighbours' counts and shares take in part of that weight.", "These states are calculated without spin–orbit coupling, which would split Hf 5d and Te 5p."], "structure": {"cell": {"a": 3.394, "c": 13.525}, "sites": [["Hf", "2g", 0, 0, 0.3406], ["Hf", "2h", "1/3", "2/3", 0.1624], ["Ga", "1a", 0, 0, 0], ["C", "2i", "2/3", "1/3", 0.2516], ["Te", "1d", "1/3", "2/3", 0.5]], "relaxed_in": "r²SCAN", "starting_structure": "a calculated one from the Open Quantum Materials Database"}, "values": {"filled_shells": {"Hf 5d": {"electrons_per_atom": 3.0, "centre_eV": null, "lower_mark_eV": null, "upper_mark_eV": -0.6}, "Ga 4s": {"electrons_per_atom": 1.2, "centre_eV": -5.95, "lower_mark_eV": -8.0, "upper_mark_eV": -3.2}, "Ga 4p": {"electrons_per_atom": 2.2, "centre_eV": -2.09, "lower_mark_eV": -6.2, "upper_mark_eV": -0.7}, "C 2p": {"electrons_per_atom": 3.3, "centre_eV": -3.69, "lower_mark_eV": -5.3, "upper_mark_eV": -2.6}, "Te 5s": {"electrons_per_atom": 1.6, "centre_eV": -12.79, "lower_mark_eV": -14.3, "upper_mark_eV": -8.9}, "Te 5p": {"electrons_per_atom": 4.3, "centre_eV": -4.47, "lower_mark_eV": null, "upper_mark_eV": -1.4}}, "states_at_the_fermi_level_per_eV_per_atom": 0.19, "mean_states_per_eV_per_atom_in_ranges_from_the_fermi_level": {"−1.5 to 0 eV": 0.45, "−0.3 to 0 eV": 0.27, "0 to 0.3 eV": 0.17, "0 to 1.5 eV": 0.35}, "shares_at_the_fermi_level_percent": {"Hf 5d": 73, "Te 5p": 9, "Ga 4p": 9, "C 2p": 4, "Ga 4s": 1, "the rest": 3}, "states_at_the_fermi_level_per_eV_per_atom_of_its_element": {"Hf 5d": 0.27, "Ga 4s": 0.019, "Ga 4p": 0.13, "C 2p": 0.032, "Te 5s": 0.004, "Te 5p": 0.14}}, "ground_state": {"method": "r²SCAN", "program": "our DFT code", "energy_above_hull_meV_per_atom": 67, "magnetic_order": "none"}, "notes_on_the_results": {"notes": ["Part of Hf 5d lies far down, among the s bands, which pull its lower mark down to −8.9 eV, and can pull its centre too, which comes out at −3.19 eV, so neither is given as a value.", "Part of Te 5p lies far down, among the s bands, which pull its lower mark down to −6.9 eV, so that isn't given as a value.", "Within 1.5 eV of the Fermi level the density of states, per eV and atom and averaged over about 0.1 eV, is highest (0.91) at the lower end of that range. Within 1.5 eV of the Fermi level it is lowest (0.15) at +0.10 eV."]}, "run_times": {"this_property": ["Our DFT code, r²SCAN single point with density of states (8 atoms, 432 k-points, 2,420-point k-mesh for the density of states): 82 s on 4 vCPUs (AMD EPYC)."]}}